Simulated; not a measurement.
{"formula": "CaF2", "space_group": "Pnma", "property": "point defect", "of": {"defect": "interstitial Li"}, "method": {"name": "HSE06 supercell at one k-point, with the atoms held where r²SCAN left them after a search in PBEsol, and corrected for its size", "program": "VASP 6.6.1, with our DFT code for the band gap and the permittivities, and pydefect 0.10.1 for the correction", "known_error": "This sort of defect wasn't checked systematically, but donors' levels deeper than 0.1 eV were 0.3 eV from measured ones on average, and anion vacancies' 0.5 eV."}, "notes": ["Charges from +1 to −1 were calculated, in a supercell of 72 atoms whose images lie 9.8 Å apart. There, at one mean-value k-point, away from Γ, VASP relaxed nine defect structures with PBEsol, and then, with r²SCAN, the best at each charge that the defect held. A relaxation stops, often at its first step in the second functional, once it is predicted to gain under 4 meV more in the first or 8 meV in the second, and that gain is counted. One that runs out of steps may have up to 50 meV left. The size correction (after Kumagai and Oba) uses a static permittivity of 10.0 to 11.6 by axis.", "Only its likeliest places were calculated, so a lower one may have been missed. Only the nearest neighbours are listed, so longer bonds may be left out.", "The remaining notes are on the crystal's structure and ground state.", "A real form can lie above another if it is made at high pressure or temperature. DFT can also misrank two forms, as r²SCAN puts rutile above anatase, and hcp Co above bcc.", "The gap of a halide in r²SCAN is typically 25 to 35% too narrow, by our tests."], "caution": "Some of these results are doubtful; see the notes after them.", "values": {"host_band_gap_eV": 10.02, "stable_charges": [1, 0], "further_charges_may_be_stable": true, "transition_levels": [{"charges": "+1/0", "above_valence_band_eV": 9.35, "below_conduction_band_eV": 0.67}]}, "structure": {"cell": {"a": 5.927, "b": 3.563, "c": 6.972}, "sites": [["Ca", "4c", 0.2492, 0.25, 0.111], ["F", "4c", 0.3573, 0.25, 0.426], ["F", "4c", 0.479, 0.25, 0.8355]], "relaxed_in": "r²SCAN", "starting_structure": "a calculated one from the Materials Project"}, "ground_state": {"method": "r²SCAN", "program": "our DFT code", "energy_above_hull_meV_per_atom": 35, "magnetic_order": "none"}, "notes_on_the_results": {"notes": ["VASP then ran HSE06 on two of the defect's structures and on the perfect cell, with the atoms held. Those are the states that were stable in r²SCAN or might become so, and the hybrid hasn't tested any other charge. The valence-band top is the perfect cell's highest level, moved by r²SCAN's step from its k-point to the true top, and the gap of 10.0 eV is HSE06's by our DFT code.", "As the Fermi level rises through the gap, the defect's charge goes from +1 to 0. (+1/0) lies 9.35 eV above the valence-band top and 0.67 eV below the conduction-band bottom. No negative state was found to be stable in the gap (but no starting structure put a second electron into the first one's distortion).", "Counting from the valence-band top, the study from r²SCAN's energies, in the same gap, has (+1/0) at 8.34 eV. That study's energy at a charge of 0 isn't plain r²SCAN's, whose self-interaction tends to spread a carrier. The trapped electron's energy is taken from its orbital, as calculated in the same structure without that carrier. Not all of that study's levels are settled.", "At a charge of +1, it has 5 F at 1.69 to 2.00 Å. At a charge of 0, with one unpaired electron and 77% of the atoms' spin on two Ca and one Li, it has 4 F at 1.72 to 2.01 Å.", "With self-interaction taken out, the study in r²SCAN traps an electron 1.68 eV from the conduction-band bottom, at a charge of 0. Methods can differ by half an eV or more on such a carrier, even on one structure.", "HSE06 often makes so wide a gap too narrow, by a few tenths of an eV or, in the widest, by over 2 eV, so levels may lie further from one edge or both than is given, and one just inside the true gap may be missed.", "The remaining notes are on the crystal's structure and ground state.", "The crystal lies 35 meV per atom above another structure of this formula, a measured one (COD 2300449) in space group Fm-3m."]}, "run_times": {"this_property": ["Our DFT code, r²SCAN single point (12 atoms, 60 k-points): 6 s on 4 vCPUs (AMD EPYC).", "Our DFT code, HSE06 single point (12 atoms, 32 k-points): 14 s on 16 vCPUs (AMD EPYC).", "Our DFT code, r²SCAN single point with band energies (12 atoms, 160 k-points, bands at 4 k-points): 9 s on 4 vCPUs (AMD EPYC).", "Our DFT code, r²SCAN DFPT Γ-point phonons, permittivity and Born charges with their ground state (12 atoms, 60 k-points, further k-points of its own for the field's response): 15 s on 16 vCPUs (AMD EPYC).", "pydefect, finite-size charge corrections, 17 runs: 2 to 3 s each on 4 vCPUs, summing to 39 s.", "Its runs, timed or not, include those on the perfect crystal, and the semilocal search for the defect's structures."]}}